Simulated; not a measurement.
{"title": "Ligand swap with a co-reactant, on α-cristobalite SiO₂(101) with 4.9 single silanols per nm²: first WCl₅ binds at O–H and loses Cl as HCl; and in this step BEt₃ swaps Et for the grafted group's Cl", "sort": "ligand swap with a co-reactant", "process": "Steps of this sort occur in a co-reactant's half-cycle of atomic layer deposition. These molecules and this surface are one of many combinations that were calculated for comparison, and need not be a working process.", "equation": "O–WCl₄* + BEt₃ → O–WEtCl₃* + BEt₂Cl", "notation": "A star marks what is bound to the surface. The atoms before a grafted atom count the surface's hydrogens that its ligands have taken, and it may be bonded to more. Et is ethyl.", "surface": "α-cristobalite SiO₂(101) with 4.9 single silanols per nm², carrying the product of O–H* + WCl₅ → O–WCl₄* + HCl. As first prepared, its W atom was bonded to one O and one OH of the face's own", "molecules": ["WCl₅, tungsten pentachloride", "BEt₃, triethylborane"], "series": [{"series": "on α-cristobalite SiO₂(101) with 4.9 single silanols per nm²: first MCl₅ binds at O–H and loses Cl as HCl; and in this step BEt₃ swaps Et for the grafted group's Cl", "what_changes": "the central atom M", "here": "W"}, {"series": "on α-cristobalite SiO₂(101) with 4.9 single silanols per nm²: first WCl₅ binds at O–H and loses Cl as HCl; and in this step a molecule swaps Et for the grafted group's Cl", "what_changes": "the molecule", "here": "BEt₃"}], "method": {"slab": "The slab was cut from the bulk crystal, with two sheets of tetrahedra. Its lowest layers are held at the bulk's places, and their cut bonds are capped with H. Its top was annealed with the learned potential PET-MAD-S 1.6, and r²SCAN+rVV10 then chose among several forms. The cell has r²SCAN+rVV10's own lattice constants. For this record DFT relaxed all but the 40 held atoms of the slab's 116 (WSi₃₂H₁₅O₆₄Cl₄), in a periodic cell of 12.86 by 12.86 Å at 99° (1.63 nm²) that is 27.5 Å high.", "dft": "Plane-wave PAW DFT in our DFT code, with a cutoff of 540 eV (around which the plane waves fade out), the Γ point alone, Gaussian smearing of 0.01 eV and a dipole correction. Each gas is one molecule in a box, at the same cutoff. Structures were converged on r²SCAN+rVV10's own forces, to 0.03 eV/Å unless a doubt says otherwise, by our optimiser, in which a learned potential only chooses the next point. Each energy is then a single point with a search for lower electronic states, magnetic ones included. The values in HSE06-D3(BJ), rev-vdW-DF2 and RPBE are such single points on r²SCAN+rVV10's structures, and not those methods' own minima or saddles. RPBE has no dispersion term, so can put a state that dispersion binds, as it does a large adsorbed molecule, far too high.", "search": "Paths were searched with the potential PET-MAD (PET-MAD-S 1.6, learned from r²SCAN without spin), with D3(BJ) added. From 4 choices of reacting atoms it relaxed 288 poses with the bonds half made, tried to climb from 46 of them to saddles, and drove the bonds from 20 other starts, and found 36 paths, repeats included. A second learned potential made 191 further searches for saddles and relaxed 200 poses of the adsorbed gas. The path that is given began as the second potential's proposal. 9 of the lowest paths were then tried in DFT. The record gives one that runs downhill from the gas if there is one, and otherwise the lowest, preferring those without side reactions. Each saddle has a negative curvature in DFT, and was followed down on both sides. A lower path, or another reaction altogether, may exist. Any barrier between the gas and the path's start wasn't searched for in DFT.", "clusters": "A value “on a cluster” is the slab's in HSE06-D3(BJ), plus the named method's less HSE06-D3(BJ)'s on C6H20BCl4O2SiW, which is cut from each structure around the reacting atoms, with H on its 4 cut bonds. A gas is its own cluster. Those runs are our DFT code's, all-electron and scalar-relativistic, with the functionals in x2c-TZVPPall with added diffuse functions, and with no counterpoise correction. Whatever the cluster leaves out, such as most of a molecule's binding by dispersion, stays the hybrid's. As a test of the cut, the change from r²SCAN+rVV10 to HSE06-D3(BJ) in the barrier differs by 0.02 eV between cluster and slab, or 2% of that value.", "zero_point_terms": "They are harmonic, from the vibrations of 14 atoms at and around the reacting bonds, with all the others held. Each is for r²SCAN+rVV10's own states, and needn't suit a method whose value is between others. None is given for a value whose free molecule isn't wholly among those atoms."}, "known_errors": ["This sort of step hasn't been checked against measurements. Where 17 of our saddles' energies from the gas were set against experiments, mostly for small molecules on silicon and metals, r²SCAN+rVV10 was off by 0.38 eV on average (70% of their mean size), and too low in 16. On the same structures the error was 0.30 eV (55%) in rev-vdW-DF2, 0.28 eV (51%) in RPBE.", "In 97 random steps of this kind, searched with one potential, a second search with twice the tries found a path more than 0.1 eV lower, or one with no barrier, in 16, where barriers averaged 0.9 eV. Three slower ones hadn't ended, and neither search can find a mechanism that wasn't among its routes.", "On our structures, mostly of non-metals, VASP's single points repeated 133 of r²SCAN+rVV10's barriers to 0.008 eV on average (1% of their mean size), and 159 reaction energies to 0.012 eV (1%). A finer k-mesh moved such values by under 0.01 eV on average (under 1%), and by 0.17 eV at most.", "Energies are electronic ones, extrapolated to no smearing, with no zero-point, thermal or entropy terms and no spin–orbit coupling. They hold for this slab and coverage, and the slab's size wasn't varied for this case."], "reacting_bonds": {"site_and_mechanism": "through a ring of four atoms", "bonds_to_form": ["W112–C119", "B117–Cl114"], "bonds_to_break": ["C119–B117"], "bonds_free_to_break_or_stay": ["W112–Cl114"]}, "outcome": "One saddle was found on the path.", "values": [{"quantity": "barrier", "definition": "The energy of the saddle less that of the adsorbed complex. The path itself starts 0.30 eV above the latter, and no barrier between those two was calculated.", "eV": {"r²SCAN+rVV10": 1.02, "HSE06-D3(BJ)": 1.04, "rev-vdW-DF2": 0.97, "RPBE": 0.97, "ωB97M-V on a cluster": 1.12}, "agreement": "The slab's 3 methods with dispersion span 0.07 eV, or 7% of r²SCAN+rVV10's value.", "zero_point_term_to_add_eV": {"r²SCAN+rVV10": -0.05}}, {"quantity": "saddle's energy from the gas", "definition": "The energy of the saddle less that of the reactants apart. It's negative where the saddle lies below the gas's level.", "eV": {"r²SCAN+rVV10": 0.41, "HSE06-D3(BJ)": 0.38, "rev-vdW-DF2": 0.43, "RPBE": 1.33, "ωB97M-V on a cluster": 0.46}, "agreement": "The slab's 3 methods with dispersion agree on the sign, and span 0.05 eV, or 12% of r²SCAN+rVV10's value. RPBE, without dispersion, has the same sign as r²SCAN+rVV10."}, {"quantity": "reverse barrier", "definition": "The energy of the saddle less that of the path's end.", "eV": {"r²SCAN+rVV10": 0.59, "HSE06-D3(BJ)": 0.71, "rev-vdW-DF2": 0.5, "RPBE": 0.72, "ωB97M-V on a cluster": 0.74}, "agreement": "The slab's 3 methods with dispersion span 0.21 eV, or 36% of r²SCAN+rVV10's value.", "zero_point_term_to_add_eV": {"r²SCAN+rVV10": 0.0}}, {"quantity": "largest rise", "definition": "Each method's own largest rise from one state to a later one, between the reactants and the products, among the states that it calculated. In r²SCAN+rVV10 it's from the adsorbed complex to the saddle.", "eV": {"r²SCAN+rVV10": 1.02, "HSE06-D3(BJ)": 1.04, "rev-vdW-DF2": 0.97, "RPBE": 1.33, "ωB97M-V on a cluster": 1.12}, "agreement": "The slab's 3 methods with dispersion span 0.07 eV, or 7% of r²SCAN+rVV10's value.", "zero_point_term_to_add_eV": {"r²SCAN+rVV10": -0.05}}, {"quantity": "adsorption energy", "definition": "The energy of the adsorbed complex less that of the reactants apart. It's negative where the gas binds, before it reacts. Only places near the reacting sites were searched.", "eV": {"r²SCAN+rVV10": -0.61, "HSE06-D3(BJ)": -0.66, "rev-vdW-DF2": -0.54, "RPBE": 0.37, "ωB97M-V on a cluster": -0.66}, "agreement": "The slab's 3 methods with dispersion agree on the sign, and span 0.12 eV, or 20% of r²SCAN+rVV10's value. RPBE, without dispersion, has the opposite sign to r²SCAN+rVV10."}, {"quantity": "reaction energy", "definition": "The energy of the products apart less that of the reactants apart. It's negative where the step releases energy. The surface after was relaxed from this path's end, and may not be in its lowest form.", "eV": {"r²SCAN+rVV10": 0.09, "HSE06-D3(BJ)": -0.07, "rev-vdW-DF2": 0.12, "RPBE": -0.13, "ωB97M-V on a cluster": -0.02}, "agreement": "The slab's 3 methods with dispersion disagree on the sign, and span 0.19 eV. RPBE, without dispersion, has the opposite sign to r²SCAN+rVV10."}, {"quantity": "reaction energy to the lowest product found", "definition": "The same equation's energy, to the lowest product of a separate search over sites and conformers, which a learned potential proposed and DFT relaxed. No path to that product was calculated. This case's series take this value. Its route or site, before it relaxed: through a ring of four atoms. In it W112 is bonded to O98, C119, Cl116, Cl115 and Cl114; C119 is bonded to H124, H123, C118 and W112. It's the lower of the two in r²SCAN+rVV10, but in RPBE the product of the plain reaction energy lies lower.", "eV": {"r²SCAN+rVV10": -0.02, "HSE06-D3(BJ)": -0.09, "rev-vdW-DF2": 0.03, "RPBE": -0.05}, "agreement": "The slab's 3 methods with dispersion lie on both sides of zero, and span 0.12 eV."}, {"quantity": "reaction energy before anything leaves", "definition": "The energy of the path's end less that of the reactants apart.", "eV": {"r²SCAN+rVV10": -0.18, "HSE06-D3(BJ)": -0.33, "rev-vdW-DF2": -0.06, "RPBE": 0.62, "ωB97M-V on a cluster": -0.28}, "agreement": "The slab's 3 methods with dispersion agree on the sign, and span 0.27 eV, or 150% of r²SCAN+rVV10's value. RPBE, without dispersion, has the opposite sign to r²SCAN+rVV10."}, {"quantity": "desorption energy of what leaves", "definition": "The energy of the products apart less that of the path's end. It includes the surface's relaxation afterwards, and no barrier to it was searched for.", "eV": {"r²SCAN+rVV10": 0.27, "HSE06-D3(BJ)": 0.26, "rev-vdW-DF2": 0.19, "RPBE": -0.75, "ωB97M-V on a cluster": 0.26}, "agreement": "The slab's 3 methods with dispersion agree on the sign, and span 0.08 eV, or 30% of r²SCAN+rVV10's value. RPBE, without dispersion, has the opposite sign to r²SCAN+rVV10."}], "rate_constants": {"about": "log₁₀ of rates in s⁻¹ over one saddle at one site, by harmonic transition-state theory. Each takes its method's energies, and r²SCAN+rVV10's quantum vibrations of the atoms that the zero-point terms cover, with those under 50 cm⁻¹ raised to that. The spread is that of the methods with dispersion. It isn't the whole error, since tunnelling, other paths, anharmonic motion and the other atoms' entropy are left out. None is given where a barrier is too low for the theory, or from a molecule that the method binds by under 3kT. They haven't been checked against measurements, and aren't rates of growth or etching.", "tables": [{"of": "From the adsorbed complex over the saddle. The molecule can desorb instead, so this doesn't rank gases by how readily they react.", "rates": [{"celsius": 100, "log10_per_second": {"r²SCAN+rVV10": -1.0, "HSE06-D3(BJ)": -1.4, "rev-vdW-DF2": -0.4, "RPBE": null, "ωB97M-V on a cluster": -2.4}, "spread_in_decades": 2.0}, {"celsius": 200, "log10_per_second": {"r²SCAN+rVV10": 1.8, "HSE06-D3(BJ)": 1.5, "rev-vdW-DF2": 2.2, "RPBE": null, "ωB97M-V on a cluster": 0.7}, "spread_in_decades": 1.5}, {"celsius": 300, "log10_per_second": {"r²SCAN+rVV10": 3.6, "HSE06-D3(BJ)": 3.4, "rev-vdW-DF2": 4.0, "RPBE": null, "ωB97M-V on a cluster": 2.7}, "spread_in_decades": 1.3}, {"celsius": 400, "log10_per_second": {"r²SCAN+rVV10": 4.9, "HSE06-D3(BJ)": 4.7, "rev-vdW-DF2": 5.2, "RPBE": null, "ωB97M-V on a cluster": 4.1}, "spread_in_decades": 1.1}]}, {"of": "Backwards from the path's end over the saddle. The molecule can desorb instead, so this doesn't rank gases by how readily they react.", "rates": [{"celsius": 100, "log10_per_second": {"r²SCAN+rVV10": 3.8, "HSE06-D3(BJ)": 2.2, "rev-vdW-DF2": 5.1, "RPBE": null, "ωB97M-V on a cluster": 1.7}, "spread_in_decades": 3.4}, {"celsius": 200, "log10_per_second": {"r²SCAN+rVV10": 5.5, "HSE06-D3(BJ)": 4.2, "rev-vdW-DF2": 6.5, "RPBE": null, "ωB97M-V on a cluster": 3.8}, "spread_in_decades": 2.7}, {"celsius": 300, "log10_per_second": {"r²SCAN+rVV10": 6.6, "HSE06-D3(BJ)": 5.5, "rev-vdW-DF2": 7.4, "RPBE": null, "ωB97M-V on a cluster": 5.2}, "spread_in_decades": 2.2}, {"celsius": 400, "log10_per_second": {"r²SCAN+rVV10": 7.3, "HSE06-D3(BJ)": 6.4, "rev-vdW-DF2": 8.0, "RPBE": null, "ωB97M-V on a cluster": 6.2}, "spread_in_decades": 1.8}]}]}, "notes": ["The search met a form of the surface 0.11 eV below the one that it began from, and energies count from the lower. A state that doesn't share that form may be too high by about as much."], "states": {"about": "All of these are r²SCAN+rVV10's, unless a key names another method. An atom's number is its place in the cell, and a bonded neighbour is any atom within about 1.3 times the sum of the covalent radii, which at a saddle can be a mere contact. Energies count from the surface before the step, with any arriving gas far away. An imaginary wavenumber is from DFT's curvature along a direction that the optimiser's model gave, so its size is a lower limit. Stiff vibrations are the harmonic ones above 1300 cm⁻¹, of the atoms around the reacting bonds alone. Atoms' moments are Hirshfeld's. A slab's gap and edges are those of the whole thin slab at its k-points, surface states and underside included, so they aren't the material's own. Where a molecule has no bound empty level, its LUMO is a state of its box. The dipole is the whole cell's, and is positive where its positive end is on top.", "in_order": [{"state": "the surface before the step", "is": "a minimum", "lengths_Å": {"W112–Cl114": 2.38}, "bonded_neighbours_Å": {"W112": "O98 1.86, O104 2.30, Cl113 2.25, Cl116 2.28, Cl115 2.34, Cl114 2.38", "Cl114": "W112 2.38"}, "bader_charges_e": {"W112": 2.48, "Cl114": -0.57}, "moments_muB": {"cell": 1.0, "W112": 0.76}, "gap_eV": {"r²SCAN+rVV10": 1.08, "HSE06-D3(BJ)": 2.16}, "band_edges_from_the_vacuum_eV": {"r²SCAN+rVV10": {"highest_filled": -6.24, "lowest_empty": -5.16}, "HSE06-D3(BJ)": {"highest_filled": -7.01, "lowest_empty": -4.86}}, "dipole_e_Å": -0.47}, {"state": "the arriving gas", "is": "a molecule of BC₆H₁₅", "lengths_Å": {"C119–B117": 1.57}, "stiff_vibrations_per_cm": [1476, 3015, 3056], "bonded_neighbours_Å": {"B117": "C126 1.57, C119 1.57, C133 1.57", "C119": "H123 1.09, H124 1.09, C118 1.55, B117 1.57"}, "bader_charges_e": {"B117": 2.05, "C119": -0.62}, "homo_lumo_gap_eV": {"r²SCAN+rVV10": 5.97, "HSE06-D3(BJ)": 6.82}}, {"state": "the adsorbed complex", "is": "a minimum off the path, the lowest that was found with the gas whole, which may lie at another site", "energy_eV": -0.61, "lengths_Å": {"C119–B117": 1.58, "C119–H111": 2.33, "B117–Cl114": 3.19}, "stiff_vibrations_per_cm": [1483, 2972, 3023], "bonded_neighbours_Å": {"H111": "O107 0.96", "Cl114": "W112 2.40", "B117": "C133 1.57, C126 1.57, C119 1.58", "C119": "H124 1.10, H123 1.10, C118 1.54, B117 1.58"}, "bader_charges_e": {"H111": 0.62, "Cl114": -0.57, "B117": 2.05, "C119": -0.63, "sum over the atoms from the gas": 0.01}, "moments_muB": {"cell": 1.0, "W112": 0.76}, "gap_eV": {"r²SCAN+rVV10": 1.09, "HSE06-D3(BJ)": 2.17}, "dipole_e_Å": -0.27}, {"state": "the path's start", "is": "a minimum", "energy_eV": -0.32, "lengths_Å": {"W112–C119": 4.59, "B117–Cl114": 3.37, "C119–B117": 1.57, "W112–Cl114": 2.3}, "other_bonds_since_the_reactants": "O104–W112 parted"}, {"state": "the saddle", "is": "a saddle", "energy_eV": 0.41, "lengths_Å": {"W112–C119": 2.27, "B117–Cl114": 1.9, "C119–B117": 2.2, "W112–Cl114": 2.5}, "angles_deg": {"B117–C119–W112": 85, "Cl114–W112–C119": 85, "C119–B117–Cl114": 103, "W112–Cl114–B117": 85}, "imaginary_wavenumber_per_cm": 126, "stiff_vibrations_per_cm": [1329, 1462, 2629, 3120], "bonded_neighbours_Å": {"W112": "O98 1.84, H124 2.01, C119 2.27, Cl116 2.31, Cl113 2.32, Cl115 2.36, Cl114 2.50", "Cl114": "B117 1.90, W112 2.50", "B117": "C126 1.57, C133 1.58, Cl114 1.90", "C119": "H123 1.09, H124 1.14, C118 1.52, W112 2.27"}, "bader_charges_e": {"W112": 2.37, "Cl114": -0.64, "B117": 1.91, "C119": -0.4}, "moments_muB": {"cell": 1.0, "W112": 0.77}, "gap_eV": {"r²SCAN+rVV10": 1.16, "HSE06-D3(BJ)": 2.22}, "dipole_e_Å": 0.48, "other_bonds_since_the_reactants": "W112–H124 formed, and O104–W112 parted"}, {"state": "the path's end", "is": "a minimum", "energy_eV": -0.18, "lengths_Å": {"W112–C119": 2.11, "B117–Cl114": 1.8, "C119–B117": 4.35, "W112–Cl114": 3.88}, "stiff_vibrations_per_cm": [1380, 2949, 3048], "bonded_neighbours_Å": {"W112": "O98 1.81, C119 2.11, Cl115 2.30, Cl116 2.31, Cl113 2.34", "Cl114": "B117 1.80", "B117": "C133 1.56, C126 1.57, Cl114 1.80", "C119": "H123 1.09, H124 1.10, C118 1.52, W112 2.11"}, "bader_charges_e": {"W112": 2.3, "Cl114": -0.74, "B117": 2.06, "C119": -0.34}, "moments_muB": {"cell": 1.0, "W112": 0.77}, "gap_eV": {"r²SCAN+rVV10": 1.22, "HSE06-D3(BJ)": 2.3}, "dipole_e_Å": 0.2, "other_bonds_since_the_reactants": "O104–W112 parted"}, {"state": "the surface after the step", "is": "a minimum", "lengths_Å": {"W112–C119": 2.1}, "stiff_vibrations_per_cm": [1446, 3060, 3123], "bonded_neighbours_Å": {"W112": "O98 1.81, C119 2.10, Cl115 2.30, Cl116 2.31, Cl113 2.32", "C119": "H124 1.09, H123 1.09, C118 1.54, W112 2.10"}, "bader_charges_e": {"W112": 2.3, "C119": -0.32}, "moments_muB": {"cell": 1.0, "W112": 0.76}, "gap_eV": {"r²SCAN+rVV10": 1.29, "HSE06-D3(BJ)": 2.38}, "band_edges_from_the_vacuum_eV": {"r²SCAN+rVV10": {"highest_filled": -5.71, "lowest_empty": -4.41}, "HSE06-D3(BJ)": {"highest_filled": -6.43, "lowest_empty": -4.05}}, "dipole_e_Å": -0.01, "other_bonds_since_the_reactants": "O104–W112 parted"}, {"state": "the leaving gas", "is": "a molecule of BC₄H₁₀Cl", "lengths_Å": {"B117–Cl114": 1.77}, "bonded_neighbours_Å": {"Cl114": "B117 1.77", "B117": "C133 1.56, C126 1.56, Cl114 1.77"}, "bader_charges_e": {"Cl114": -0.74, "B117": 2.06}, "homo_lumo_gap_eV": {"r²SCAN+rVV10": 5.71, "HSE06-D3(BJ)": 6.62}}]}, "structures": {"about": "Positions in Å of the reacting groups and the atoms that hold them, with the vacuum along +z. The slab is periodic in its plane, so two bonded atoms may be printed a cell apart. The minima and saddles are r²SCAN+rVV10's.", "the path's start": "O98 1.31 11.18 13.80; W112 1.08 11.06 15.58; Cl113 -0.45 12.38 16.57; Cl114 -0.49 9.39 15.37; Cl115 2.68 12.78 15.99; Cl116 2.38 9.70 16.80; B117 -1.92 8.06 18.12; C118 0.43 7.91 19.38; C119 -0.82 8.71 19.04; H120 1.14 8.48 19.97; H121 0.18 7.01 19.94; H122 0.95 7.58 18.47; H123 -1.32 9.03 19.96; H124 -0.54 9.67 18.58; C125 -3.38 10.28 18.27; C126 -3.24 8.84 17.80; H127 -4.35 10.70 18.01; H128 -2.62 10.91 17.82; H129 -3.26 10.36 19.36; H130 -3.41 8.78 16.71; H131 -4.06 8.22 18.21; C132 -2.78 6.03 16.65; C133 -1.71 6.60 17.57; H134 -2.87 6.63 15.74; H135 -2.55 5.00 16.36; H136 -3.77 6.02 17.12; H137 -0.73 6.57 17.06; H138 -1.56 5.95 18.44", "the saddle": "O98 1.35 11.07 13.93; W112 1.20 11.06 15.76; Cl113 -0.66 12.43 15.84; Cl114 -0.24 9.09 15.25; Cl115 2.62 12.93 16.01; Cl116 3.05 9.74 16.21; B117 -0.23 8.79 17.13; C118 1.39 10.09 19.12; C119 0.64 10.65 17.92; H120 1.58 10.89 19.83; H121 0.80 9.34 19.64; H122 2.34 9.65 18.84; H123 -0.34 11.01 18.21; H124 1.19 11.62 17.69; C125 -2.69 9.91 17.28; C126 -1.66 8.90 17.77; H127 -3.65 9.75 17.77; H128 -2.84 9.84 16.21; H129 -2.39 10.94 17.50; H130 -2.05 7.89 17.61; H131 -1.54 8.97 18.86; C132 0.55 6.37 16.70; C133 0.75 7.63 17.56; H134 0.91 6.52 15.69; H135 1.11 5.53 17.13; H136 -0.50 6.07 16.63; H137 1.80 7.90 17.52; H138 0.52 7.38 18.60", "the path's end": "O98 1.15 10.80 14.09; W112 1.43 11.33 15.79; Cl113 -0.45 12.71 15.86; Cl114 -0.28 7.86 15.43; Cl115 2.77 13.12 16.30; Cl116 3.24 9.95 16.19; B117 -0.14 6.27 16.26; C118 1.09 9.28 18.27; C119 0.49 10.41 17.45; H120 0.37 8.98 19.04; H121 1.31 8.41 17.66; H122 2.01 9.59 18.77; H123 -0.52 10.17 17.10; H124 0.37 11.32 18.06; C125 -2.74 6.44 16.76; C126 -1.41 5.72 16.98; H127 -3.58 5.90 17.20; H128 -2.95 6.58 15.69; H129 -2.72 7.44 17.18; H130 -1.50 4.65 16.72; H131 -1.17 5.70 18.05; C132 2.44 5.99 15.57; C133 1.28 5.65 16.51; H134 2.54 7.07 15.43; H135 3.39 5.62 15.97; H136 2.30 5.54 14.59; H137 1.53 5.98 17.53; H138 1.17 4.56 16.61"}, "run_times": ["search for the lowest product with the learned potential PET-MAD and D3(BJ), 2 runs (118 to 138 atoms): 399 to 771 s each on 16 vCPUs (AMD EPYC).", "first guesses at the step's saddles with the learned potential PET-MAD and D3(BJ), 2 runs (118 to 138 atoms): 379 to 503 s each on 16 vCPUs (AMD EPYC, Intel Xeon).", "relaxations with a learned potential, and not DFT, 3 runs (116 to 138 atoms): 25 to 43 s each on one shared H100.", "checks of the proposed structures with the learned potential PET-MAD and D3(BJ), 3 runs (118 to 138 atoms): 37 to 385 s each on 8 vCPUs (AMD EPYC, Intel Xeon).", "r²SCAN+rVV10 relaxation in our DFT code, with the learned potential PET-MAD choosing the steps, 17 runs (112 to 138 atoms): 32 to 1,064 s each on 16 vCPUs (AMD EPYC, Intel Xeon).", "r²SCAN+rVV10 single point in our DFT code, with a search for lower electronic states, 20 runs (112 to 138 atoms): 43 to 282 s each on 16 vCPUs (AMD EPYC, AMD EPYC 9755, Intel Xeon).", "r²SCAN+rVV10 relaxation of a molecule in our DFT code, with the learned potential PET-MAD choosing the steps, 3 runs (6 to 22 atoms): 90 to 123 s each on 8 vCPUs (AMD EPYC, Intel Xeon).", "r²SCAN+rVV10 single point of a molecule in our DFT code, with a search for lower electronic states, 3 runs (6 to 22 atoms): 44 to 64 s each on 8 vCPUs (AMD EPYC, AMD EPYC 9755).", "search for the step's paths with the learned potential PET-MAD and D3(BJ) (138 atoms): 5,512 s on 16 vCPUs (Intel Xeon).", "searches for saddles and their ends with a learned potential, and not DFT, 3 runs (138 atoms): 28 to 394 s each on one shared H100.", "turning groups about their bonds, with no energies: 4 s on 4 vCPUs (AMD EPYC).", "r²SCAN+rVV10 search for saddles and their ends in our DFT code, with the learned potential PET-MAD choosing the steps (138 atoms): 8,675 s on 16 vCPUs (Intel Xeon).", "rev-vdW-DF2 single point in our DFT code, with a search for lower electronic states, 2 runs (116 to 122 atoms): 72 to 88 s each on 16 vCPUs (AMD EPYC).", "RPBE single point in our DFT code, with a search for lower electronic states, 2 runs (116 to 122 atoms): 53 to 116 s each on 16 vCPUs (AMD EPYC, Intel Xeon).", "HSE06-D3(BJ) single point in our DFT code, with a search for lower electronic states, 2 runs (116 to 122 atoms): 17 to 20 s each on one H100.", "ωB97M-V single point in our DFT code, with a search for lower electronic states (122 atoms): 56 s on one H100.", "rev-vdW-DF2 single point of a molecule in our DFT code, with a search for lower electronic states, 2 runs (16 to 22 atoms): 51 to 73 s each on 8 vCPUs (Intel Xeon).", "RPBE single point of a molecule in our DFT code, with a search for lower electronic states, 2 runs (16 to 22 atoms): 33 to 39 s each on 8 vCPUs (Intel Xeon).", "HSE06-D3(BJ) single point of a molecule in our DFT code, with a search for lower electronic states (22 atoms): 13 s on one H200.", "HSE06-D3(BJ) single point of a molecule in our DFT code, with a search for lower electronic states (16 atoms): 36 s on 8 vCPUs (AMD EPYC).", "rev-vdW-DF2 single points on 4 structures in our DFT code, with a search for lower electronic states (138 atoms): 866 s on 16 vCPUs (Intel Xeon).", "RPBE single points on 4 structures in our DFT code, with a search for lower electronic states (138 atoms): 278 s on 16 vCPUs (AMD EPYC).", "HSE06-D3(BJ) single points on 4 structures in our DFT code, with a search for lower electronic states (138 atoms): 70 s on one H100.", "r²SCAN+rVV10 force constants by finite differences in our DFT code, 5 runs (116 to 138 atoms): 1,079 to 2,675 s each on 16 vCPUs (AMD EPYC, Intel Xeon).", "r²SCAN+rVV10 force constants by finite differences in our DFT code, 2 runs (16 to 22 atoms): 285 to 317 s each on 8 vCPUs (AMD EPYC, Intel Xeon).", "single points of a molecule or a capped cluster in HSE06-D3(BJ), ωB97M-V, r²SCAN+rVV10, in a triple-zeta basis, in our DFT code, 7 runs (13 to 35 atoms): 13 to 425 s each on 8 vCPUs (AMD EPYC, AMD EPYC 9755)."]}